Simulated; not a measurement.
{"formula": "CeBr4", "space_group": "P2/c", "property": "Bader charges", "method": {"name": "r²SCAN+rVV10, with Bader's analysis of the density", "program": "our DFT code", "known_error": "In our tests on over 100 crystals, our DFT code's and VASP's mean charges of an element differed by 0.01 e in the median, and by about 0.3 e at most, in perchlorates, where our DFT code's match a calculation with all the electrons."}, "notes": ["Sites are numbered by element in the order of the structure's list, and are given only where an element's atoms differ by 0.05 e or more.", "A Bader charge is not an oxidation state: in a salt it's usually smaller, and in an alloy it also counts how the atoms share the space.", "Our own script averages the atoms' charges, and gives any maximum of the density on a bond between two like atoms of a non-metal or metalloid to those atoms.", "The remaining notes are on the crystal's structure and ground state.", "r²SCAN leaves the 4f electron of trivalent Ce at the Fermi level, which can make an insulator a metal. A partly filled 4f shell has several states in r²SCAN, and a calculation can end in one that is up to 0.1 eV per atom above the lowest.", "The gap of a halide in r²SCAN+rVV10 is typically 25 to 35% too narrow, by our tests."], "caution": "The crystal's structure or ground state is in some doubt; see the notes after the results.", "structure": {"cell": {"a": 6.864, "b": 7.798, "c": 7.017, "beta": 110.84}, "sites": [["Ce", "2e", 0, 0.1654, 0.25], ["Br", "4g", 0.2423, 0.1144, -0.001], ["Br", "4g", 0.264, 0.384, 0.5011]], "relaxed_in": "r²SCAN+rVV10", "starting_structure": "a calculated one from the Alexandria database"}, "values": {"mean_charges_e": {"Ce": 2.03, "Br": -0.51}, "charges_of_unlike_sites_e": {"Br1": -0.55, "Br2": -0.47}, "mean_basin_volumes_Å3": {"Ce": 19.0, "Br": 38.9}}, "ground_state": {"method": "r²SCAN+rVV10", "program": "our DFT code", "energy_above_hull_meV_per_atom": 52, "magnetic_order": "none"}, "notes_on_the_results": {"notes": ["The remaining notes are on the crystal's structure and ground state.", "The crystal lies 52 meV per atom above another structure of this formula, one built by analogy with a form of ThBr₄, in space group I4_1/a.", "Its Ce comes out tetravalent, with no moment, which is doubtful in a compound without N, O, F or Cl: in our tests Ce was trivalent in all 30 such compounds that had a gap and a measured structure, though most of their formulas ask for that. So the real crystal, if it exists, may have moments on Ce, and then a narrower gap or none, whatever the method's usual error."]}, "run_times": {"this_property": ["Our DFT code, r²SCAN+rVV10 single point with Bader charges (10 atoms, 120 k-points): 36 s on 16 vCPUs (Intel Xeon)."]}}